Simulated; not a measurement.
{"formula": "CeCu5Sn", "space_group": "Pnma", "property": "Bader charges", "method": {"name": "r²SCAN, with Bader's analysis of the density", "program": "our DFT code", "known_error": "In our tests on over 100 crystals, our DFT code's and VASP's mean charges of an element differed by 0.01 e in the median, and by about 0.3 e at most, in perchlorates, where our DFT code's match a calculation with all the electrons."}, "notes": ["Sites are numbered by element in the order of the structure's list, and are given only where an element's atoms differ by 0.05 e or more.", "A Bader charge is not an oxidation state: in a salt it's usually smaller, and in an alloy it also counts how the atoms share the space.", "Our own script averages the atoms' charges, and gives any maximum of the density on a bond between two like atoms of a non-metal or metalloid to those atoms.", "Electrons between the atoms, as in an electride, count as an atom's unless the density has a maximum there.", "The values leave out spin–orbit coupling.", "The remaining notes are on the crystal's structure and ground state.", "r²SCAN leaves the 4f electron of trivalent Ce at the Fermi level, which can make an insulator a metal. A partly filled 4f shell has several states in r²SCAN, and a calculation can end in one that is up to 0.1 eV per atom above the lowest.", "r²SCAN can give a metal moments that are too large, or that the real one lacks, and can choose the wrong order."], "structure": {"cell": {"a": 8.278, "b": 5.048, "c": 10.558}, "sites": [["Ce", "4c", 0.2455, 0.25, 0.0587], ["Cu", "4c", 0.0805, 0.25, 0.5167], ["Cu", "4c", 0.1781, 0.25, 0.7448], ["Cu", "4c", 0.4332, 0.25, 0.6068], ["Cu", "8d", 0.0707, 0.5004, 0.3124], ["Sn", "4c", 0.361, 0.25, 0.3604]], "relaxed_in": "r²SCAN", "starting_structure": "a calculated one from the Materials Project"}, "values": {"mean_charges_e": {"Ce": 1.45, "Cu": -0.25, "Sn": -0.19}, "charges_of_unlike_sites_e": {"Cu1": -0.31, "Cu2": -0.22, "Cu3": -0.31, "Cu4": -0.21}, "mean_basin_volumes_Å3": {"Ce": 19.6, "Cu": 13.8, "Sn": 21.8}}, "ground_state": {"method": "r²SCAN", "program": "our DFT code", "energy_above_hull_meV_per_atom": 17, "magnetic_order": "antiferromagnetic", "kind_of_order_is_decided_in_this_method": false}, "notes_on_the_results": {"notes": ["The remaining notes are on the crystal's structure and ground state.", "The magnetic order is undecided, since a search that included doubled cells couldn't be completed, and an order in one may lie lower. Within the cell too, the lowest states are too close to rank with confidence."]}, "run_times": {"this_property": ["Our DFT code, r²SCAN single point with Bader charges, with its SCF unconverged (28 atoms, 200 k-points, spin-polarised): 27 min on 16 vCPUs (Intel Xeon).", "Our DFT code, r²SCAN single point with Bader charges (28 atoms, 200 k-points, spin-polarised): 72 min on 32 vCPUs (Intel Xeon).", "Together these used 46 vCPU-hours."]}}